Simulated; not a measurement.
{"formula": "NiRu2Al3", "space_group": "P4/mmm", "property": "plasma frequency and Fermi velocity", "method": {"name": "r²SCAN", "program": "The DFT code and BoltzTraP2 26.3.1", "known_error": "In our tests on 28 metals, its plasma frequencies missed the measured ones by 13% in the median and were mostly too high, most of all in the magnets Fe and FeSn, at 1.7 and 2.6 times the measured."}, "notes": ["BoltzTraP2 interpolated the bands from 1598 irreducible k-points. The sums over the Fermi surface are at 300 K, without spin–orbit coupling. The plasma frequency is Drude's, unscreened. All electrons are taken to have one mean free path λ, which isn't calculated. Correlations that make electrons heavier are left out."], "values": {"plasma_frequency_eV": 5.51, "rms_fermi_velocity_1e5_m_per_s": 5.43, "resistivity_times_mean_free_path_1e-16_ohm_m2": 9.98, "lowest_plasma_frequency_eV": 4.36, "highest_plasma_frequency_eV": 6.0, "resistivity_times_mean_free_path_along_best_axis_1e-16_ohm_m2": 8.24, "resistivity_times_mean_free_path_along_worst_axis_1e-16_ohm_m2": 17.3}, "structure": {"cell": {"a": 2.976, "c": 8.683}, "sites": [["Ni", "1a", 0, 0, 0], ["Ru", "2g", 0, 0, 0.3258], ["Al", "1d", 0.5, 0.5, 0.5], ["Al", "2h", 0.5, 0.5, 0.1643]], "relaxed_in": "r²SCAN", "starting_structure": "a calculated one from the Open Quantum Materials Database"}, "ground_state": {"method": "r²SCAN", "program": "dft", "energy_above_hull_meV_per_atom": 51, "magnetic_order": "none"}, "notes_on_the_results": {"notes": ["The plasma frequency is 6.00 eV in the ab plane and 4.36 along c, with a root mean square of 5.51. On their own k-mesh, these sums have 0.50 states per eV and atom at the Fermi level.", "The resistivity times λ is 8.24 × 10⁻¹⁶ Ω m² in the ab plane and 17.3 along c, with a harmonic mean of 9.98.", "The remaining notes are on the crystal's structure and ground state.", "The crystal lies 51 meV per atom above another structure of this formula, one from Alexandria in space group Cmmm."]}, "run_times": {"this_property": ["r²SCAN single point with band energies, 5 runs (6 atoms, 588 k-points): from 10 s (bands at 105 k-points) to 13 s (bands at 320 k-points) on 4 vCPUs (Intel Xeon), summing to 58 s.", "r²SCAN single point with band energies, 2 runs (6 atoms, 588 k-points): 7 s (bands at 612 k-points) and 14 s (bands at 1,598 k-points) on 16 vCPUs (Intel Xeon).", "BoltzTraP2, band interpolation and Boltzmann transport, 4 runs (6 atoms, 7 bands): from 15 s (105 irreducible k-points) to 35 s (1,598 irreducible k-points) on 4 vCPUs (AMD EPYC), summing to 89 s.", "Together these used 15 vCPU-minutes."]}}